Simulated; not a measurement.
{"formula": "Er2O2Se", "space_group": "P-3m1", "property": "Seebeck coefficient against doping and temperature", "of": {"carriers": "electrons"}, "method": {"name": "Boltzmann equation at a constant relaxation time, on r²SCAN's bands with spin–orbit coupling", "program": "VASP 6.6.1 and BoltzTraP2 26.3.1", "known_error": "In our only tests with gaps over 1 eV in r²SCAN, on three oxides and TiCoSb, whose gaps reach 2.2 eV, it fell short of all 14 measured coefficients, typically by a third."}, "notes": ["The bands are VASP's, with its own PAW files, since our DFT code can't give spin–orbit coupling with the PAW files that we made to hold 4f in the core. So their gap without the coupling can differ from the ground state's.", "BoltzTraP2 interpolated the bands from 134 k-points that symmetry leaves distinct, and misses further points near the edges by about 1 meV.", "Each mass is that of one parabolic band with as many electrons and the same conductivity or Seebeck coefficient.", "The values without an axis are for grains of all orientations side by side.", "While one sign of carrier conducts, the coefficient depends on how the relaxation time changes with energy, and not on its length. The second set of values has scattering in proportion to the density of states, which in doped crystals missed measurements by more, nearly always falling short, and sometimes had the wrong sign.", "Doping only moves the Fermi level in the static crystal's bands, which is crude at 10²¹ per cm³. Phonon drag and polarons are left out, and whether the crystal can be so doped or so heated isn't calculated.", "The remaining notes are on the crystal's structure and ground state.", "Er is calculated as trivalent, with its 4f electrons held in the core, so their moment and levels are left out. Its PAW file is pslibrary's, regenerated with an added f projector that was set by agreement with VASP.", "The gap in r²SCAN is usually too narrow, but the 4f levels that are left out, above all Pr's and Tb's, can really lie inside a wide gap, and make the real one narrower still."], "values": {"net_doping_per_cm3": [1e+18, 1e+19, 1e+20, 1e+21], "seebeck_coefficient_microvolt_per_K": {"300 K": [-496, -300, -130, -38], "600 K": [-597, -400, -212, -73], "900 K": [-656, -458, -266, -105]}, "seebeck_coefficient_with_scattering_by_density_of_states_microvolt_per_K": {"300 K": [-440, -247, -85, -17], "600 K": [-534, -337, -154, -35], "900 K": [-590, -392, -202, -54]}, "seebeck_coefficient_by_axis_microvolt_per_K": {"a": {"300 K": [-495, -300, -129, -37], "600 K": [-596, -398, -211, -72], "900 K": [-654, -457, -264, -103]}, "c": {"300 K": [-497, -302, -132, -39], "600 K": [-599, -402, -215, -76], "900 K": [-660, -462, -269, -108]}}, "conductivity_over_relaxation_time_1e18_per_ohm_m_s": {"300 K": [0.045, 0.45, 4.4, 40], "600 K": [0.043, 0.43, 4.3, 39], "900 K": [0.041, 0.41, 4.1, 37]}, "conductivity_over_relaxation_time_by_axis_1e18_per_ohm_m_s": {"a": {"300 K": [0.049, 0.49, 4.8, 42], "600 K": [0.047, 0.47, 4.6, 41], "900 K": [0.045, 0.45, 4.4, 39]}, "c": {"300 K": [0.036, 0.36, 3.6, 34], "600 K": [0.036, 0.36, 3.5, 33], "900 K": [0.035, 0.35, 3.5, 32]}}, "fermi_level_above_the_conduction_band_bottom_eV": {"300 K": [-0.08, -0.02, 0.07, 0.3], "600 K": [-0.22, -0.1, 0.04, 0.29], "900 K": [-0.39, -0.21, -0.02, 0.27]}, "conductivity_mass_in_electron_masses": {"300 K": [0.63, 0.63, 0.64, 0.71], "600 K": [0.65, 0.65, 0.66, 0.73], "900 K": [0.68, 0.68, 0.69, 0.76]}, "seebeck_mass_in_electron_masses": {"300 K": [1.0, 1.0, 1.1, 1.3], "600 K": [1.1, 1.1, 1.1, 1.3], "900 K": [1.2, 1.2, 1.2, 1.3]}, "highest_power_factor_over_relaxation_time_1e10_W_per_m_K2_s": {"300 K": 7.6, "600 K": 24, "900 K": 42}, "doping_at_that_power_factor_per_cm3": {"300 K": 2e+20, "600 K": 4e+20, "900 K": 6e+20}, "seebeck_coefficient_at_that_power_factor_microvolt_per_K": {"300 K": -94, "600 K": -122, "900 K": -136}, "with_a_coefficient_of_at_least_100_microvolt_per_K": {"highest_power_factor_over_relaxation_time_1e10_W_per_m_K2_s": {"300 K": 7.6}, "doping_at_that_power_factor_per_cm3": {"300 K": 2e+20}, "seebeck_coefficient_at_that_power_factor_microvolt_per_K": {"300 K": -101}}, "gap_of_these_bands_eV": 2.38}, "structure": {"cell": {"a": 3.779, "c": 6.724}, "sites": [["Er", "2d", "1/3", "2/3", 0.2918], ["O", "2d", "1/3", "2/3", 0.6253], ["Se", "1a", 0, 0, 0]], "relaxed_in": "r²SCAN", "starting_structure": "a measured one from the Crystallography Open Database"}, "ground_state": {"method": "r²SCAN", "program": "our DFT code", "energy_above_hull_meV_per_atom": 0, "magnetic_order_without_4f_moments": "none"}, "notes_on_the_results": {"notes": ["The bands have a gap of 2.38 eV, against a gap of 2.55 eV without spin–orbit coupling. The 4f electrons of Er are held in the core. That leaves out their moments, which would scatter the carriers, and their levels, which may lie in the gap and trap them.", "Within 0.3 eV of their bottom, the conduction bands have minima at K (2 valleys) and at Γ (one valley, 0.10 eV higher). Valleys with a barrier of under 15 meV between them count as one.", "The highest power factor is sought among the dopings of 10¹⁷ to 10²¹ per cm³ that give the coefficient the carriers' own sign, and leave the Fermi level within 0.5 eV of the gap. At 300 K its coefficient is under 100 μV/K in size, so the carriers' own conduction of heat would leave a poor thermoelectric.", "The remaining notes are on the crystal's structure and ground state.", "An estimate puts this formula's other structure higher. It rests on a stored DFT result in VASP's r²SCAN, shifted by a fit to the scale of our DFT code's r²SCAN. Only the shift depends on a structure that a learned potential relaxed."]}, "run_times": {"this_property": ["VASP, r²SCAN single point, 2 runs (5 atoms): 15 s (75 k-points, light settings) and 42 s (288 k-points) on 4 vCPUs (AMD EPYC).", "VASP, r²SCAN single point with band energies (5 atoms, 144 k-points, bands at 131 k-points): 99 s on 4 vCPUs (AMD EPYC).", "VASP, r²SCAN+SOC single point with band energies, 3 runs (5 atoms, 144 k-points): from 5.9 min (bands at 11 k-points) to 14 min (bands at 90 k-points) on 4 vCPUs (AMD EPYC), summing to 34 min.", "BoltzTraP2, band interpolation and Boltzmann transport (5 atoms, 6 bands, 134 irreducible k-points): 5 s on 4 vCPUs (AMD EPYC).", "BoltzTraP2, band interpolation and search for valleys (5 atoms, 6 bands, 134 irreducible k-points): 3 s on 4 vCPUs (AMD EPYC).", "Together these used 2.4 vCPU-hours."]}}